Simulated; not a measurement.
{"formula": "Yb6TeO12", "space_group": "R-3", "property": "relaxed structure and formation energy", "method": {"name": "r²SCAN", "program": "our DFT code", "known_error": "On oxides and halides in our tests, it missed measured formation enthalpies by 0.07 eV per atom and volumes by 1% on average. Its competing phases and elements may have used any of our builds. Put on one zero, their energies agreed within 0.13 meV per atom in nine of ten, but about one magnetic run in fifty ended in another state."}, "notes": ["A learned potential took the relaxation's first steps, and DFT finished it. No distortion of lower symmetry was looked for, except any that an order of spins or orbitals brings, so the crystal may be unstable against one.", "The values with spin–orbit coupling rest on a further run, with no atom moved and the spins started along c. All the others leave it out. In our tests on six compounds, our DFT code and VASP differed by 0.01 eV per atom on average in the coupling's effect on the formation energy.", "The hull is built from a list of measured and predicted phases of these elements, in the same method. Most of those were relaxed by a learned potential and then loosely by DFT, which in a few left the potential's cell as it was.", "A label such as O1 counts that element's sites, in the structure's order.", "The formation energy is relative to fcc Yb, trigonal Te and O₂ molecules.", "Our list of phases has no other structure of this formula, so none was compared.", "r²SCAN binds trivalent Yb too weakly, by about 0.6 eV for each Yb atom beyond its usual error, and divalent YbCl₂ by 0.4, in our tests against measurement. It also puts Yb's filled 4f levels too high, which narrows the gap of a compound of divalent Yb or closes it.", "Its gap is called direct or indirect in the zone of the magnetic cell, which is twice as large as the crystal's primitive cell and folds its bands.", "Beside the open 4f shell of trivalent Ce, Eu or Yb, the gap in r²SCAN usually opens at the 4f levels, and was 4 to 8 times too narrow in our tests on five oxides.", "With spin–orbit coupling a gap in r²SCAN is usually too narrow, so it needn't be nearer the real one than the gap without.", "r²SCAN can choose the wrong magnetic order, or give one to a crystal that really has none."], "caution": "Some of these results are doubtful; see the notes after them.", "values": {"formation_energy_eV_per_atom": -3.074, "energy_above_hull_meV_per_atom": 0, "cohesive_energy_eV_per_atom": 5.63, "band_gap_eV": 0.77, "gap_is_direct": true, "least_direct_gap_eV": 0.77, "density_g_per_cm3": 9.17, "volume_Å3_per_atom": 12.94, "magnetic_order": "antiferromagnetic", "kind_of_order_is_decided_in_this_method": false, "net_moment_μB_per_formula_unit": 0.0, "formation_energy_with_spin_orbit_eV_per_atom": -3.107, "band_gap_with_spin_orbit_eV": 0.62, "dimensions_of_bonding": 3, "is_polar": false, "nearest_neighbours_Å": {"Te–O": 1.94, "Yb–O": 2.15}, "neighbours": {"Yb": "7 O at 2.15 to 2.60 Å", "Te": "6 O at 1.94 Å [TeO₆ octahedron, angles 85 to 95°]", "O1": "4 Yb at 2.15 to 2.27 Å", "O2": "1 Te at 1.94 Å and 3 Yb (1 at 2.32, 1 at 2.39 and 1 at 2.60 Å)"}, "shortest_distances_of_other_pairs_Å": {"Yb–Yb": 3.5}, "lowest_mixture_of_other_formulas": [{"formula": "Yb2O3", "space_group": "Ia-3", "share_of_atoms": 0.526, "formation_energy_eV_per_atom": -3.469, "structure_is_from": "the Materials Project"}, {"formula": "Yb2TeO6", "space_group": "P321", "share_of_atoms": 0.474, "formation_energy_eV_per_atom": -2.523, "structure_is_from": "the Materials Project"}], "energy_above_that_mixture_meV_per_atom": -53}, "structure": {"cell": {"a": 9.625, "c": 9.191}, "sites": [["Yb", "18f", 0.0419, 0.2537, 0.6452], ["Te", "3a", 0, 0, 0], ["O", "18f", 0.0314, 0.2234, 0.4003], ["O", "18f", 0.0418, 0.188, 0.8882]], "relaxed_in": "r²SCAN", "before_relaxation": {"source": "a guess, made by putting other elements into another crystal's structure, and relaxing or resizing it with learned potentials", "space_group": "R-3", "cell": {"a": 9.631, "c": 9.155}, "sites": [["Yb", "18f", 0.0416, 0.2533, 0.6453], ["Te", "3a", 0, 0, 0], ["O", "18f", 0.0308, 0.2234, 0.3998], ["O", "18f", 0.0412, 0.1871, 0.8879]]}}, "notes_on_the_results": {"notes": ["Through its 7 O, Yb shares edges with 8 Yb and 1 Te, and corners with 2 Yb and 1 Te. Through its 6 O, Te shares edges with 6 Yb, and corners with 6 Yb.", "The relaxed crystal is itself among the listed phases, one built by analogy with a form of Lu₆TeO₁₂.", "The magnetic order is undecided, since the lowest states are too close to rank with confidence.", "Its band edges weren't searched for again with spin–orbit coupling, so its gap with that may be too wide."]}, "run_times": {"relaxation_and_ground_state": ["The learned potential PET-MAD, first guess at the structure, which DFT may not use (19 atoms): 23 s on 4 vCPUs (Intel Xeon).", "Our DFT code, r²SCAN single point, 5 runs (19 atoms): from 7 s (54 k-points, light settings) to 39 s (54 k-points, spin-polarised, light settings) on 4 vCPUs (Intel Xeon), summing to 1.7 min.", "Our DFT code, r²SCAN single point, 15 runs (spin-polarised): from 9 s (38 atoms, 3×3×3 k-mesh, light settings) to 1.9 min (19 atoms, 160 k-points) on 16 vCPUs, summing to 6.9 min.", "Our DFT code, r²SCAN relaxation (19 atoms, 81 k-points, spin-polarised, 7 steps): 26 s on 16 vCPUs (Intel Xeon).", "Our DFT code, r²SCAN single point with band energies, 4 runs (38 atoms, spin-polarised): from 46 s (32 k-points, bands at 13 k-points) to 2.9 min (80 k-points, bands at 88 k-points) on 16 vCPUs (Intel Xeon), summing to 7.7 min.", "Our DFT code, r²SCAN+SOC single point with band energies (38 atoms, 32 k-points, bands at 13 k-points): 2.4 min on 16 vCPUs (AMD EPYC).", "Together these used 4.8 vCPU-hours."]}}